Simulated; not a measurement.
{"formula": "MnWO4", "space_group": "P2/c", "property": "how the gap and the moments change with volume and pressure", "method": {"name": "a calculation under pressure, starting from the crystal as relaxed in BEEF-vdW", "program": "VASP 6.6.1", "run_in": "BEEF-vdW", "as_run": ["VASP calculated the response to pressure, in BEEF-vdW."], "in_general": "The crystal is held at 2% less and more volume, or 1% if its gap is narrow, with its shape and atoms relaxed, in the ground state's own method and magnetic order. The gap is that method's own, and not a hybrid's. No slope counts where the two sides differ widely, as when another band edge or spin state takes over. Our DFT code or VASP gives each cell's forces, stress, moments and levels. Our DFT code relaxes the atoms, and our own scripts do so for VASP, whose stress they correct for its cutoff. They also choose the cells and take differences."}, "structure": {"cell": {"a": 4.842, "b": 5.871, "c": 5.038, "beta": 90.94}, "sites": [["Mn", "2e", 0, 0.1819, 0.25], ["W", "2f", 0.5, 0.679, 0.25], ["O", "4g", 0.2481, 0.1294, 0.6029], ["O", "4g", 0.2884, 0.3949, 0.0585]], "relaxed_in": "BEEF-vdW", "starting_structure": "a measured one from the Crystallography Open Database"}, "values": {"gap's_slope_with_the_logarithm_of_the_volume_in_eV": 4.52, "gap's_slope_with_pressure_in_meV_per_GPa": -40.6, "least_direct_gap's_slope_with_the_logarithm_of_the_volume_in_eV": 4.86, "growth_of_the_moments_for_1%_more_volume_in_%": 0.2, "bulk_modulus_under_hydrostatic_pressure_in_GPa": 112}, "notes_on_the_results": {"notes": ["VASP calculated the response to pressure, in BEEF-vdW.", "Under pressure: with 2% less and more volume (steps of 0.02 in ln V), and the shape and atoms relaxed, in the same magnetic order, the pressure changes by +2.38 and −2.08 GPa, which is a bulk modulus of 112 GPa. Each 1% of volume changes a by 0.35%, b by 0.47% and c by 0.17%.", "The BEEF-vdW gap changes by −90 meV when squeezed and by +91 meV when stretched, so dE/d ln V is 4.52 eV and dE/dP is −40.6 meV per GPa.", "The least direct gap changes by −96 meV when squeezed and by +98 meV when stretched, so its dE/d ln V is 4.86 eV and its dE/dP is −43.6 meV per GPa.", "The integral of the spin density's size, which is 0.80 μB per atom, changes by −0.41% when squeezed and by +0.37% when stretched, so d ln m/d ln V is 0.20."]}, "run_times": {"this_calculation": ["The learned potential PET-OMat, finite-difference Hessian to precondition DFT's relaxation, 9 runs (48 atoms): 13 to 18 s each on 4 vCPUs (AMD EPYC), summing to 2.4 min.", "VASP, BEEF-vdW relaxation in a fixed cell, 9 runs (48 atoms, 96 k-points, spin-polarised): from 37 min (2 steps) to 2.7 h (4 steps) on 32 vCPUs, summing to 15 h.", "VASP, BEEF-vdW single point with band energies, 3 runs (48 atoms, 96 k-points, spin-polarised): from 51 min (bands at 34 k-points) to 99 min (bands at 33 k-points) on 32 vCPUs, summing to 4.1 h.", "Together these used 598 vCPU-hours."]}}